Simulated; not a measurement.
{"formula": "TlHgMnCl5", "space_group": "C2/c", "property": "Bader charges", "method": {"name": "r²SCAN+U+rVV10 (U = 1.7 eV on Mn), with Bader's analysis of the density", "program": "our DFT code", "known_error": "In our tests on over 100 crystals, our DFT code's and VASP's mean charges of an element differed by 0.01 e in the median, and by about 0.3 e at most, in perchlorates, where our DFT code's match a calculation with all the electrons."}, "notes": ["Sites are numbered by element in the order of the structure's list, and are given only where an element's atoms differ by 0.05 e or more.", "A Bader charge is not an oxidation state: in a salt it's usually smaller, and in an alloy it also counts how the atoms share the space.", "Our own script averages the atoms' charges, and gives any maximum of the density on a bond between two like atoms of a non-metal or metalloid to those atoms.", "The values leave out spin–orbit coupling.", "The remaining notes are on the crystal's structure and ground state.", "In our tests on five chlorides and bromides, the gap in r²SCAN with a U was up to 1.5 eV too narrow.", "r²SCAN+U+rVV10 can choose the wrong magnetic order, or give one to a crystal that really has none."], "structure": {"cell": {"a": 8.745, "b": 12.081, "c": 9.031, "beta": 110.85}, "sites": [["Tl", "4e", 0, 0.3547, 0.25], ["Hg", "4a", 0, 0, 0], ["Mn", "4e", 0, 0.6816, 0.25], ["Cl", "4e", 0, 0.0887, 0.25], ["Cl", "8f", 0.1259, 0.2059, 0.6133], ["Cl", "8f", 0.18, 0.4291, 0.9569]], "relaxed_in": "r²SCAN+U+rVV10 (U = 1.7 eV on Mn)", "starting_structure": "a calculated one from the Alexandria database"}, "values": {"mean_charges_e": {"Tl": 0.78, "Hg": 0.97, "Mn": 1.41, "Cl": -0.63}, "charges_of_unlike_sites_e": {"Cl1": -0.46, "Cl2": -0.67, "Cl3": -0.69}, "mean_basin_volumes_Å3": {"Tl": 31.2, "Hg": 20.4, "Mn": 14.2, "Cl": 31.4}}, "ground_state": {"method": "r²SCAN+U+rVV10", "program": "our DFT code", "energy_above_hull_meV_per_atom": 67, "magnetic_order": "antiferromagnetic"}, "run_times": {"this_property": ["Our DFT code, r²SCAN+U+rVV10 single point with Bader charges (32 atoms, 48 k-points, spin-polarised): 38 s on 16 vCPUs (AMD EPYC)."]}}